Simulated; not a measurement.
{"formula": "Y3CoGe2", "space_group": "Pnma", "property": "relaxed structure and formation energy", "method": {"name": "r²SCAN", "program": "dft", "known_error": "On magnetic metals in our tests, it missed measured formation enthalpies by 0.08 eV per atom and volumes by 2% on average. Its competing phases and elements may have used any of our builds. Put on one zero, their energies agreed within 0.13 meV per atom in nine of ten, but about one magnetic run in fifty ended in another state."}, "notes": ["A learned potential took the relaxation's first steps, and DFT finished it. No distortion of lower symmetry was looked for, except any that an order of spins or orbitals brings, so the crystal may be unstable against one.", "The hull is built from a list of measured and predicted phases of these elements, in the same method. Most of those were relaxed by a learned potential and then loosely by DFT, which in a few left the potential's cell as it was.", "In our tests the cohesive energies of 22 transition metals missed by 0.4 eV per atom on average, and a compound carries its elements' errors in proportion.", "The states at the Fermi level are averaged over about 0.1 eV.", "A label such as Y1 counts that element's sites, in the structure's order.", "The formation energy is relative to hcp Y (ferromagnetic in r²SCAN, unlike the real metal; the moments lower that metal by about 40 meV per Y atom), ferromagnetic fcc Co (lower in r²SCAN than its usual form) and diamond Ge.", "Our list of phases has no other structure of this formula, so none was compared.", "r²SCAN puts the magnetic metals Cr, Fe and Co too low in energy beside many of their compounds, so one that has been made can seem unstable, most of all where that element is among its competing phases. In our tests, the formation energies of CoSb, Co₂P, Zr₂Co, HfCo₂, FeGe, FeSi and Cr₃Si lay about 0.1 to 0.2 eV per atom above measured ones, but those of Pt's alloys with Cr or Fe (CrPt₃, FePt, FePt₃ and Fe₃Pt) lay about as far below.", "r²SCAN can give a metal moments that are too large, or that the real one lacks, and can choose the wrong order."], "values": {"formation_energy_eV_per_atom": -0.768, "energy_above_hull_meV_per_atom": 49, "cohesive_energy_eV_per_atom": 4.91, "band_gap_eV": 0.0, "states_at_fermi_level_per_eV_per_atom": 0.45, "unenhanced_sommerfeld_coefficient_mJ_per_K2_per_mol_of_atoms": 1.06, "density_g_per_cm3": 5.85, "volume_Å3_per_atom": 22.29, "magnetic_order": "ferrimagnetic", "kind_of_order_is_decided_in_this_method": true, "net_moment_μB_per_formula_unit": 0.07, "dimensions_of_bonding": 3, "is_polar": false, "nearest_neighbours_Å": {"Co–Ge": 2.46, "Y–Co": 2.8}, "neighbours": {"Y1": "1 Co at 2.85 Å and 5 Ge (2 at 2.97, 2 at 3.01 and 1 at 3.17 Å)", "Y2": "2 Co at 2.80 Å, 5 Ge (4 at 2.99 to 3.06 and 1 at 3.52 Å) and 3 Y (1 at 3.39 and 2 at 3.60 Å)", "Y3": "3 Co (2 at 2.94 and 1 at 2.98 Å), 5 Ge (1 at 2.95, 2 at 2.97 and 2 at 3.08 Å) and 3 Y (1 at 3.39 and 2 at 3.60 Å)", "Co": "3 Ge (1 at 2.46 and 2 at 2.54 Å) and 6 Y at 2.80 to 2.98 Å", "Ge1": "1 Co at 2.46 Å and 8 Y at 3.01 to 3.52 Å", "Ge2": "2 Co at 2.54 Å (111° apart) and 7 Y at 2.95 to 3.06 Å"}, "lowest_mixture_of_other_formulas": [{"formula": "Y4Ge3", "space_group": "I-43d", "share_of_atoms": 0.778, "formation_energy_eV_per_atom": -1.013, "structure_is_by_analogy": true}, {"formula": "Y3Co8", "space_group": "Im-3m", "share_of_atoms": 0.196, "formation_energy_eV_per_atom": -0.14, "structure_is_by_analogy": true}, {"formula": "YCo11", "space_group": "I4_1/amd", "share_of_atoms": 0.027, "formation_energy_eV_per_atom": -0.06, "structure_is_from": "our own calculations"}], "energy_above_that_mixture_meV_per_atom": 49}, "structure": {"cell": {"a": 11.501, "b": 4.174, "c": 11.145}, "sites": [["Y", "4c", 0.0541, 0.25, 0.1302], ["Y", "4c", 0.223, 0.25, 0.8006], ["Y", "4c", 0.3792, 0.25, 0.059], ["Co", "4c", 0.1304, 0.25, 0.3736], ["Ge", "4c", 0.3078, 0.25, 0.4972], ["Ge", "4c", 0.4825, 0.25, 0.8167]], "relaxed_in": "r²SCAN", "before_relaxation": {"source": "a calculated one from the Alexandria database", "space_group": "Pnma", "cell": {"a": 11.538, "b": 4.143, "c": 11.204}, "sites": [["Y", "4c", 0.0556, 0.25, 0.1298], ["Y", "4c", 0.2233, 0.25, 0.7985], ["Y", "4c", 0.3802, 0.25, 0.0556], ["Co", "4c", 0.1313, 0.25, 0.3682], ["Ge", "4c", 0.3069, 0.25, 0.4958], ["Ge", "4c", 0.4823, 0.25, 0.8156]]}}, "notes_on_the_results": {"notes": ["The relaxed crystal is itself among the listed phases, one built by analogy with a form of Ce₃CoGe₂."]}, "run_times": {"relaxation_and_ground_state": ["The learned potential PET-OMat, first guess at the structure, which DFT may not use (24 atoms): 7 s on 4 vCPUs (AMD EPYC).", "r²SCAN single point (24 atoms, 20 k-points, spin-polarised): 54 s on 4 vCPUs (Intel Xeon).", "r²SCAN single point, 17 runs: from 6 s (24 atoms, 72 k-points, light settings) to 4.6 min (96 atoms, 24 k-points, spin-polarised, light settings) on 16 vCPUs, summing to 24 min.", "r²SCAN relaxation, 2 runs (spin-polarised): 76 s (24 atoms, 84 k-points, 9 steps) and 93 s (48 atoms, 40 k-points, 5 steps) on 16 vCPUs (AMD EPYC).", "r²SCAN single point with band energies (24 atoms, 192 k-points, bands at 111 k-points, spin-polarised): 1.9 min on 16 vCPUs (AMD EPYC).", "Together these used 7.7 vCPU-hours."]}}